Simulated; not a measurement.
{"formula": "Mo2Ir3B5", "space_group": "Imm2", "property": "relaxed structure and formation energy", "method": {"name": "r²SCAN", "program": "dft", "known_error": "On alloys and other crystals with few anions or none in our tests, it missed measured formation enthalpies by 0.05 eV per atom and volumes by 1.5% on average. Its competing phases and elements may have used one too. Put on one zero, their energies agreed within 0.13 meV per atom in nine of ten, but about one magnetic run in fifty ended in another state."}, "notes": ["A learned potential took the relaxation's first steps, and DFT finished it. No distortion of lower symmetry was looked for, except any that an order of spins or orbitals brings, so the crystal may be unstable against one.", "The values with spin–orbit coupling rest on a further run, with no atom moved. All the others leave it out.", "The hull is built from a list of measured and predicted phases of these elements, in the same method. Most of those were relaxed by a learned potential and then loosely by DFT, which in a few left the potential's cell as it was.", "In our tests the cohesive energies of 22 transition metals missed by 0.4 eV per atom on average, and a compound carries its elements' errors in proportion.", "The states at the Fermi level are averaged over about 0.1 eV.", "A label such as Ir1 counts that element's sites, in the structure's order.", "The formation energy is relative to bcc Mo, fcc Ir and α-rhombohedral B.", "Our list of phases has no other structure of this formula, so none was compared."], "structure": {"cell": {"a": 2.884, "b": 15.646, "c": 4.699}, "sites": [["Mo", "4d", 0, 0.3484, 0], ["Ir", "2a", 0, 0, 0.4976], ["Ir", "4d", 0, 0.0941, -0.0009], ["B", "2b", 0, 0.5, 0.3402], ["B", "4d", 0, 0.2202, 0.1979], ["B", "4d", 0, 0.2211, 0.8007]], "relaxed_in": "r²SCAN", "before_relaxation": {"source": "a calculated one, made by putting other elements into a structure from the Materials Project or the Crystallography Open Database and relaxing it with the learned potential PET-OMat", "space_group": "Imm2", "cell": {"a": 2.896, "b": 15.79, "c": 4.718}, "sites": [["Mo", "4d", 0, 0.3481, 0], ["Ir", "2a", 0, 0, 0.4977], ["Ir", "4d", 0, 0.0947, 0.0002], ["B", "2b", 0, 0.5, 0.3404], ["B", "4d", 0, 0.221, 0.1972], ["B", "4d", 0, 0.2216, 0.8032]]}}, "values": {"formation_energy_eV_per_atom": -0.399, "energy_above_hull_meV_per_atom": 0, "cohesive_energy_eV_per_atom": 6.76, "band_gap_eV": 0.0, "states_at_fermi_level_per_eV_per_atom": 0.31, "unenhanced_sommerfeld_coefficient_mJ_per_K2_per_mol_of_atoms": 0.73, "density_g_per_cm3": 12.88, "volume_Å3_per_atom": 10.6, "magnetic_order": "none", "formation_energy_with_spin_orbit_eV_per_atom": -0.392, "band_gap_with_spin_orbit_eV": 0.0, "states_at_fermi_level_with_spin_orbit_per_eV_per_atom": 0.32, "dimensions_of_bonding": 3, "is_polar": true, "nearest_neighbours_Å": {"B–B": 1.78, "Ir–B": 2.16, "Mo–B": 2.2}, "neighbours": {"Mo": "7 B (6 at 2.20 to 2.29 and 1 at 2.86 Å), 6 Ir (2 at 2.78 and 4 at 2.90 Å) and 2 Mo at 2.88 Å", "Ir1": "2 B at 2.16 Å (84° apart), 6 Ir (2 at 2.77, 2 at 2.78 and 2 at 2.88 Å) and 4 Mo at 2.78 Å", "Ir2": "4 B (1 at 2.18 and 3 at 2.19 Å), 5 Ir at 2.77 to 2.94 Å and 4 Mo at 2.90 Å", "B1": "6 Ir (2 at 2.16 and 4 at 2.19 Å) and 2 Mo at 2.86 Å", "B2": "3 B (2 at 1.78 and 1 at 1.87 Å), 1 Ir at 2.18 Å and 3 Mo (1 at 2.21 and 2 at 2.29 Å)", "B3": "3 B (2 at 1.78 and 1 at 1.87 Å), 1 Ir at 2.19 Å and 3 Mo (1 at 2.20 and 2 at 2.29 Å)"}, "lowest_mixture_of_other_formulas": [{"formula": "Ir4B3", "space_group": "Fmm2", "share_of_atoms": 0.525, "formation_energy_eV_per_atom": -0.26, "structure_is_from": "our own calculations"}, {"formula": "MoB", "space_group": "I4_1/amd", "share_of_atoms": 0.25, "formation_energy_eV_per_atom": -0.525, "structure_is_from": "the Materials Project"}, {"formula": "MoB2", "space_group": "R-3m", "share_of_atoms": 0.225, "formation_energy_eV_per_atom": -0.449, "structure_is_from": "the Materials Project"}], "energy_above_that_mixture_meV_per_atom": -30}, "notes_on_the_results": {"notes": ["The relaxed crystal is itself among the listed phases, one built by analogy with a form of W₂Ir₃B₅.", "No lower state came from starting with parallel or opposed spins."]}, "run_times": {"relaxation_and_ground_state": ["The learned potential PET-MAD, first guess at the structure, which DFT may not use (10 atoms): 11 s on 4 vCPUs (AMD EPYC).", "r²SCAN single point, 8 runs (10 atoms): from 9 s (336 k-points, light settings) to 31 s (972 k-points) on 4 vCPUs (AMD EPYC), summing to 2.2 min.", "r²SCAN single point, 5 runs (spin-polarised, light settings): from 10 s (10 atoms, 336 k-points) to 35 s (20 atoms, 240 k-points) on 16 vCPUs (AMD EPYC), summing to 2.0 min.", "r²SCAN relaxation (10 atoms, 400 k-points, 6 steps): 16 s on 16 vCPUs (AMD EPYC).", "r²SCAN single point with band energies (10 atoms, 405 k-points, bands at 363 k-points): 13 s on 16 vCPUs (AMD EPYC).", "r²SCAN single point with density of states (10 atoms, 200 k-points, 1,600-point k-mesh for the density of states): 13 s on 16 vCPUs (AMD EPYC).", "r²SCAN+SOC single point with density of states (10 atoms, 200 k-points, 1,600-point k-mesh for the density of states): 36 s on 16 vCPUs (AMD EPYC).", "Together these used 62 vCPU-minutes."]}}